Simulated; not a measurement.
{"formula": "NaMg(SO4)F", "space_group": "C2/c", "property": "spin–orbit splittings at the band edges", "method": {"name": "r²SCAN with spin–orbit coupling", "program": "dft", "known_error": "In our tests on 11 semiconductors with no atom heavier than tellurium, r²SCAN's split-off energies were typically 5% under the measured ones (in Carrier and Wei, arXiv:cond-mat/0403409), while its gaps are usually too narrow, and its spin splittings have had only one test against measurement (Sakano et al., arXiv:1205.3005)."}, "notes": ["The bands, and so the gap, were made self-consistent with spin–orbit coupling, with no atom moved.", "The crystal has an inversion, which with time reversal keeps every level twofold, so no band's spins are split.", "The remaining notes are on the crystal's structure and ground state.", "The gap in r²SCAN is typically 20 to 30% too narrow, by our tests."], "values": {"r²SCAN_gap_without_the_coupling_eV": 6.7, "r²SCAN_gap_with_the_coupling_eV": 6.7, "valence_top_at": "Γ", "conduction_bottom_at": "Γ", "valence_spin_splitting_meV": 0, "valence_spin_splitting_coefficient_α_eV_Å": 0, "conduction_spin_splitting_meV": 0, "conduction_spin_splitting_coefficient_α_eV_Å": 0}, "structure": {"cell": {"a": 6.633, "b": 8.569, "c": 7.043, "beta": 114.13}, "sites": [["Na", "4e", 0, 0.3305, 0.25], ["Mg", "4a", 0, 0, 0], ["S", "4e", 0, 0.677, 0.25], ["O", "8f", 0.0994, 0.2238, 0.638], ["O", "8f", 0.1697, 0.4252, 0.9015], ["F", "4e", 0, 0.0791, 0.25]], "relaxed_in": "r²SCAN", "starting_structure": "a calculated one from the Materials Project"}, "ground_state": {"method": "r²SCAN", "program": "dft", "energy_above_hull_meV_per_atom": 0, "magnetic_order": "none"}, "notes_on_the_results": {"notes": ["Without the coupling, neither edge is a threefold level that lies clear of the other bands, so no split-off energy is given."]}, "run_times": {"this_property": ["r²SCAN+SOC single point with band energies (16 atoms, 48 k-points, with a search for the band edges over many further k-points): 11 s on 16 vCPUs (AMD EPYC)."]}}